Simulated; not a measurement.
{"formula": "Na2Li2PaS4", "space_group": "C2/m", "property": "effective masses", "method": {"name": "r²SCAN without spin–orbit coupling or phonons, as the bare bands' conductivity masses, averaged over each edge's carriers at 300 K", "program": "The DFT code and BoltzTraP2 26.3.1"}, "notes": ["A carrier's mass is the harmonic mean over directions.", "The distance to the next band is the least at one k-point, among the states within 0.1 eV of the edge.", "The masses are averaged over magnetic domains.", "The moments are held in their order, which a real crystal may have lost at 300 K. Another order, even of nearly the same energy, can halve or double a heavy mass.", "Values are capped at 50 mₑ. A heavier mass is only rough, and the interpolation's noise can make it far too light.", "In reality an actinide's 5f bands are much changed by spin–orbit coupling and by correlation, which are left out, so the figures for any edge that is made of them are only a rough guide.", "The remaining notes are on the crystal's structure and ground state.", "Few compounds of Pa have been made, so a missing competing phase is likelier than usual.", "A partly filled 5f shell has several states in r²SCAN, and a calculation can end in one that is up to 0.1 eV per atom above the lowest, with another gap and another ranking of the magnetic orders.", "r²SCAN puts the filled 5f levels of protactinium too high and the empty ones too low, so the real gap may be much wider than r²SCAN's.", "With spin–orbit coupling a gap in r²SCAN is usually too narrow, so it needn't be nearer the real one than the gap without.", "r²SCAN can choose the wrong magnetic order, or give one to a crystal that really has none."], "caution": "Some of these results are doubtful; see the notes after them.", "structure": {"cell": {"a": 14.856, "b": 4.023, "c": 7.522, "beta": 119.14}, "sites": [["Na", "4i", 0.154, 0, 0.5469], ["Li", "4i", 0.3212, 0, 0.027], ["Pa", "2a", 0, 0, 0], ["S", "4i", 0.2113, 0, 0.1842], ["S", "4i", 0.4942, 0, 0.7461]], "relaxed_in": "r²SCAN", "starting_structure": "a calculated one from the Alexandria database"}, "values": {"electron_mass_mₑ": 6.0, "electron_masses_by_direction_mₑ": {"along b": 2.2, "at 13° from a": 29, "at 13° from the normal to the ab plane": 49}, "electron_density_of_states_mass_mₑ": 9.0, "effective_density_of_conduction_states_at_300_K_per_cm3": 6.7e+20, "distance_to_the_next_conduction_band_of_its_spin_eV": 0.18, "hole_mass_mₑ": "over 50", "hole_masses_by_direction_mₑ": {"along b": "over 50", "at 13° from the normal to the bc plane": "over 50", "at 13° from c": "over 50"}, "hole_density_of_states_mass_mₑ": 25, "effective_density_of_valence_states_at_300_K_per_cm3": 3.1e+21, "distance_to_the_next_valence_band_of_its_spin_eV": 2.23}, "ground_state": {"method": "r²SCAN", "program": "dft", "energy_above_hull_meV_per_atom": 69, "magnetic_order": "antiferromagnetic"}, "notes_on_the_results": {"notes": ["Holes: 190 mₑ along b, 250 at 13° from the normal to the bc plane and 850 at 13° from c, with a harmonic mean of 290. Their density-of-states mass, with all bands and valleys, is 24.7 mₑ. At the edge's own wavevector, the next band of its spin lies 2.36 eV lower. Among the states within 0.1 eV of the edge, that vertical distance falls to about 2.23 eV.", "The gap of these bands, 0.81 eV, is well under HSE06's, 2.23, so their edges may be other states than the real ones, or have other shapes.", "The magnetic cell is twice as large as the crystal's primitive cell. That folds the bands, so the next band can be the same one, brought from another wavevector.", "The remaining notes are on the crystal's structure and ground state.", "The ground state's moments on protactinium are the spins alone, without the orbital moments that spin–orbit coupling brings. The real moments on protactinium, and their order, may be quite different, or they may vanish."], "on_the_method": {"known_error": "We have no test on magnets or on bands as narrow as its electrons' and holes', whose masses depend strongly on the functional, and whose real carriers often hop as small polarons."}}, "run_times": {"this_property": ["r²SCAN single point with band energies, 6 runs (18 atoms, 5×5×5 k-mesh, spin-polarised): from 22 s (bands at 1 k-point) to 60 s (bands at 320 k-points) on 16 vCPUs (Intel Xeon), summing to 4.2 min.", "BoltzTraP2, band interpolation and Boltzmann transport (18 atoms, 10 bands, 376 irreducible k-points): 7 s on 4 vCPUs (AMD EPYC).", "Together these used 68 vCPU-minutes."]}}